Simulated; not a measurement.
{"formula": "SrCa2O3", "space_group": "P-3m1", "property": "point defect", "of": {"defect": "Ca on Sr's site"}, "method": {"name": "HSE06 supercell at one k-point, with the atoms held where r²SCAN left them after a search in PBEsol, and corrected for its size", "program": "VASP 6.6.1, with our DFT code for the band gap and the permittivities, and pydefect 0.10.1 for the correction"}, "notes": ["Charges from +2 to −2 were calculated, in a supercell of 54 atoms whose images lie 10.4 Å apart. There, at one mean-value k-point, away from Γ, VASP relaxed 16 defect structures with PBEsol, and then, with r²SCAN, the best at each charge that the defect held. A relaxation stops, often at its first step in the second functional, once it is predicted to gain under 4 meV more in the first or 8 meV in the second, and that gain is counted. One that runs out of steps may have up to 50 meV left. The size correction (after Kumagai and Oba) uses a static permittivity of 15.2 to 15.3 by axis.", "An electron that might trap itself beside it wasn't sought. Only the nearest neighbours are listed, so longer bonds may be left out.", "The remaining notes are on the crystal's structure and ground state.", "The gap in r²SCAN is typically 20 to 30% too narrow, by our tests."], "caution": "Some of these results are doubtful; see the notes after them.", "structure": {"cell": {"a": 3.474, "c": 8.536}, "sites": [["Sr", "1a", 0, 0, 0], ["Ca", "2d", "1/3", "2/3", 0.3401], ["O", "1b", 0, 0, 0.5], ["O", "2d", "1/3", "2/3", 0.8198]], "relaxed_in": "r²SCAN", "starting_structure": "a calculated one from the Open Quantum Materials Database"}, "values": {"host_band_gap_eV": 5.0, "stable_charges": [0], "further_charges_may_be_stable": true, "transition_levels": []}, "ground_state": {"method": "r²SCAN", "program": "our DFT code", "energy_above_hull_meV_per_atom": 25, "magnetic_order": "none"}, "notes_on_the_results": {"notes": ["VASP then ran HSE06 on two of the defect's structures and on the perfect cell, with the atoms held. Those are the states that were stable in r²SCAN or might become so, and the hybrid hasn't tested any other charge. The valence-band top is the perfect cell's highest level, moved by r²SCAN's step from its k-point to the true top, and the gap of 5.0 eV is HSE06's by our DFT code.", "The study in r²SCAN has these doubts. A hole traps itself beside it by 0.29 eV, and in the perfect crystal by perhaps 0.26 eV, so the defect hardly binds it, and the energy and levels at a charge of +1 aren't counted. The hybrid ran only on its structures, so a level beside a charge of +1 isn't settled here either.", "The defect is neutral at every Fermi level, with no level found in the gap. No positive state was found to be stable in the gap (though the crossing (+1/0) lies only 0.07 eV inside the valence band). No negative state was found to be stable in the gap.", "Counting from the valence-band top, the study from r²SCAN's energies, in the same gap, has (+1/0) at 0.29 eV. That study's energy at a charge of +1 isn't plain r²SCAN's, whose self-interaction tends to spread a carrier. The trapped hole's energy is taken from its orbital, as calculated in the same structure without that carrier. Not all of that study's levels are settled.", "At a charge of 0, it has 6 O at 2.43 to 2.46 Å, where Sr had 6 O at 2.53 Å.", "HSE06 often makes so wide a gap too narrow, by a few tenths of an eV or, in the widest, by over 2 eV, so levels may lie further from one edge or both than is given, and one just inside the true gap may be missed."], "on_the_method": {"known_error": "This sort of defect wasn't checked systematically, but donors' levels deeper than 0.1 eV were 0.3 eV from measured ones on average, and anion vacancies' 0.5 eV."}}, "run_times": {"this_property": ["Our DFT code, r²SCAN single point (6 atoms, 144 k-points): 4 s on 4 vCPUs (AMD EPYC).", "Our DFT code, HSE06 single point with band energies (6 atoms, 81 k-points, bands at 1 k-point): 15 s on 16 vCPUs (AMD EPYC).", "Our DFT code, r²SCAN single point with band energies (6 atoms, 243 k-points, bands at 4 k-points): 5 s on 4 vCPUs (AMD EPYC).", "Our DFT code, r²SCAN DFPT Γ-point phonons, permittivity and Born charges with their ground state (6 atoms, 144 k-points, further k-points of its own for the field's response): 31 s on 4 vCPUs (AMD EPYC).", "pydefect, finite-size charge corrections, 16 runs: 2 to 3 s each on 4 vCPUs (AMD EPYC), summing to 35 s.", "Its runs, timed or not, include those on the perfect crystal, and the semilocal search for the defect's structures."]}}